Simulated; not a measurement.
{"formula": "PbAl3(BO3)4", "space_group": "R32", "property": "relaxed structure and formation energy", "method": {"name": "r²SCAN", "program": "our DFT code", "known_error": "On oxides and halides in our tests, it missed measured formation enthalpies by 0.07 eV per atom and volumes by 1% on average. Its competing phases and elements may have used any of our builds. Put on one zero, their energies agreed within 0.13 meV per atom in nine of ten, but about one magnetic run in fifty ended in another state."}, "notes": ["A learned potential took the relaxation's first steps, and DFT finished it. No distortion of lower symmetry was looked for, except any that an order of spins or orbitals brings, so the crystal may be unstable against one.", "The values with spin–orbit coupling rest on a further run, with no atom moved and the spins started along c. All the others leave it out. In our tests on six compounds, our DFT code and VASP differed by 0.01 eV per atom on average in the coupling's effect on the formation energy.", "The hull is built from a list of measured and predicted phases of these elements, in the same method. Most of those were relaxed by a learned potential and then loosely by DFT, which in a few left the potential's cell as it was.", "Without spin–orbit coupling, which lowers free atoms of Tl, Pb, Bi and Po, the cohesive energy is too high.", "The states at the Fermi level are averaged over about 0.1 eV.", "A label such as B1 counts that element's sites, in the structure's order.", "The formation energy is relative to fcc Pb, fcc Al, α-rhombohedral B and O₂ molecules.", "Our list of phases has no other structure of this formula, so none was compared.", "Without a U, r²SCAN can turn an insulating oxide or halide with moments into a metal.", "r²SCAN can give a metal moments that are too large, or that the real one lacks, and can choose the wrong order."], "caution": "Some of these results are doubtful; see the notes after them.", "values": {"formation_energy_eV_per_atom": -2.679, "energy_above_hull_meV_per_atom": 21, "cohesive_energy_eV_per_atom": 6.3, "band_gap_eV": 0.0, "states_at_fermi_level_per_eV_per_atom": 0.11, "unenhanced_sommerfeld_coefficient_mJ_per_K2_per_mol_of_atoms": 0.26, "density_g_per_cm3": 4.75, "volume_Å3_per_atom": 9.15, "magnetic_order": "ferromagnetic", "kind_of_order_is_decided_in_this_method": false, "net_moment_μB_per_formula_unit": 0.74, "formation_energy_with_spin_orbit_eV_per_atom": -2.663, "band_gap_with_spin_orbit_eV": 0.0, "states_at_fermi_level_with_spin_orbit_per_eV_per_atom": 0.11, "dimensions_of_bonding": 3, "is_polar": false, "nearest_neighbours_Å": {"B–O": 1.37, "Al–O": 1.86, "Pb–O": 2.38}, "neighbours": {"Pb": "6 O at 2.38 Å [distorted PbO₆ trigonal prism]", "Al": "6 O (2 at 1.86 and 4 at 1.93 Å) [AlO₆ octahedron, angles 78 to 95°]", "B1 and B2": "3 O at 1.37 to 1.39 Å", "O1 and O2": "1 B at 1.38 to 1.39 Å and 2 Al at 1.93 Å", "O3": "1 B at 1.37 Å, 1 Al at 1.86 Å (B–O–Al 138°) and 1 Pb at 2.38 Å"}, "shortest_distances_of_other_pairs_Å": {"Al–Al": 2.99, "Pb–Al": 3.66}, "lowest_mixture_of_other_formulas": [{"formula": "Al8O5(BO4)(BO3)3", "space_group": "C2/m", "share_of_atoms": 0.482, "formation_energy_eV_per_atom": -3.087}, {"formula": "PbB4O7", "space_group": "Pmn2_1", "share_of_atoms": 0.343, "formation_energy_eV_per_atom": -2.424, "structure_is_from": "the Materials Project"}, {"formula": "PbAlO(BO3)", "space_group": "Pbcn", "share_of_atoms": 0.15, "formation_energy_eV_per_atom": -2.534, "structure_is_from": "the Materials Project"}, {"formula": "O2", "space_group": "C2/m", "share_of_atoms": 0.025, "formation_energy_eV_per_atom": -0.028, "structure_is_from": "the Materials Project"}], "energy_above_that_mixture_meV_per_atom": 21}, "structure": {"cell": {"a": 9.355, "c": 7.242}, "sites": [["Pb", "3a", 0, 0, 0], ["Al", "9d", 0.5578, 0, 0], ["B", "3b", 0, 0, 0.5], ["B", "9e", 0.4435, 0, 0.5], ["O", "9e", 0.5907, 0, 0.5], ["O", "9e", 0.8517, 0, 0.5], ["O", "18f", 0.0344, 0.2224, 0.1906]], "relaxed_in": "r²SCAN", "before_relaxation": {"source": "a calculated one from the Alexandria database", "space_group": "R32", "cell": {"a": 9.438, "c": 7.345}, "sites": [["Pb", "3a", 0, 0, 0], ["Al", "9d", 0.5575, 0, 0], ["B", "3b", 0, 0, 0.5], ["B", "9e", 0.4437, 0, 0.5], ["O", "9e", 0.5909, 0, 0.5], ["O", "9e", 0.8519, 0, 0.5], ["O", "18f", 0.034, 0.2227, 0.1914]]}}, "notes_on_the_results": {"notes": ["Through its 6 O, Pb shares corners with 6 Al and 6 B. Through its 6 O, Al shares edges with 2 Al, and corners with 2 Pb and 6 B. Through its 3 O, B1 shares corners with 6 Al. Through its 3 O, B2 shares corners with 2 Pb and 4 Al.", "The magnetic order is undecided, since no order with opposed spins was tried.", "Its Fermi level lies about 0.6 eV below a gap of about 5.0 eV, with 1 hole between them for every 20 atoms.", "By the formula's charges, its Pb has a partly filled s shell, so in the real crystal those ions may split into two valences, and have no moments. In our tests the lowest forms of BaBiO₃, SrBiO₃ and BiO₂ had two Bi sites and no moments."]}, "run_times": {"relaxation_and_ground_state": ["The learned potential PET-MAD, first guess at the structure, which DFT may not use (20 atoms): 12 s on 4 vCPUs (AMD EPYC).", "Our DFT code, r²SCAN single point, 4 runs (20 atoms): from 12 s (100 k-points, light settings) to 18 s (100 k-points, spin-polarised, light settings) on 4 vCPUs (Intel Xeon), summing to 61 s.", "Our DFT code, r²SCAN single point, 2 runs (20 atoms, 540 k-points): 18 s and 23 s (spin-polarised) on 16 vCPUs (Intel Xeon).", "Our DFT code, r²SCAN relaxation (20 atoms, 208 k-points, spin-polarised, 6 steps): 17 s on 16 vCPUs (Intel Xeon).", "Our DFT code, r²SCAN single point with band energies, 3 runs (20 atoms, 540 k-points, spin-polarised): from 30 s (bands at 164 k-points) to 49 s (bands at 30 k-points) on 16 vCPUs, summing to 1.8 min.", "Our DFT code, r²SCAN single point with density of states (20 atoms, 100 k-points, 800-point k-mesh for the density of states, spin-polarised): 19 s on 16 vCPUs (Intel Xeon).", "Our DFT code, r²SCAN+SOC single point with density of states (20 atoms, 100 k-points, 800-point k-mesh for the density of states): 87 s on 16 vCPUs (Intel Xeon).", "Together these used 78 vCPU-minutes."]}}